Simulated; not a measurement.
{"formula": "MgCo6Ge6", "space_group": "P6/mmm", "property": "barrier to an atom's migration", "of": {"atom": "Co", "mechanism": "vacancy", "path": "the easiest"}, "method": {"name": "r²SCAN in a supercell, on paths from nudged elastic bands in the learned potential PET-MAD", "program": "The DFT code, with UPET 0.3.1 and ASE 3.30 for the paths", "known_error": ""}, "notes": ["The barrier is the least energy, above the lowest form of one isolated vacancy, at which the hops that were found join into an endless path. The energy to make the vacancy, its binding to other defects, and zero-point motion are left out.", "The supercell has 78 atoms and repeats every 8.7 Å, with the crystal's lattice held. The vacancy is neutral, since the crystal is a metal.", "The potential's own figures and the size corrections come from structures that the learned potential PET-MAD relaxed and DFT didn't. The potential was trained on r²SCAN.", "Only hops between Co's own sites were tried, though in an alloy a path through another element's may be lower.", "Each energy has its own size correction, for the strain between the defect and its periodic copies, which the potential finds in a cell of 312 atoms.", "The search follows a limited number of forms and hops, and can miss a lower path.", "Fixed settings of the search for hops, unless a run says otherwise: BFGS relaxes the defect's forms to 0.015 eV/Å or for 150 steps, whichever comes first. Each hop is first relaxed halfway along, in up to 5 of the roomiest ways past the atoms in between. Only hops that may bear on a barrier, and a few more, get a band, by one of those ways. Another way gets one only if its middle lies below that band's top, so a lower way can be missed. A band starts with 5 to 9 images between its ends, and has springs of 1 eV/Å² and the improved tangent. FIRE moves it to 0.3 eV/Å or for 25 steps, and then, with its top image climbing and looser limits for the others, to 0.04 eV/Å or for 80 steps. A band that passes a resting place is split there. A top image that hasn't settled is then moved on its own, by BFGS. A hop is given up if its ends relax to other places, if over 0.12 eV/Å is left on its top image, or if an atom jumps over 2.2 Å between images. In a larger cell BFGS relaxes each form and saddle to 0.01 eV/Å or for 110 steps, with a saddle kept from moving along its unstable mode, or along its band if none is found. It counts as lost there if its fastest atom's distance to one of its 4 nearest neighbours changes by over 0.3 Å. Any band still running 120 minutes into the search is stopped, and so is any relaxation at 180 minutes.", "Fixed settings of the denser bands in PET-MAD: up to 12 hops that still have no saddle, and may decide the easiest path or the barrier that was asked for, get such bands from two starts, and keep the lower. Those have 7 to 35 images between their ends, whatever number the run has set, and springs of 5 eV/Å². FIRE moves them whole for up to 250 steps, and only then do their top images climb, by BFGS. They are given up 220 minutes into the search, and in this potential the search's other two limits on time are 180 minutes longer than usual.", "Fixed settings of DFT's correction of a hop: it takes up to 10 quasi-Newton steps, which start from the potential's force constants and move no atom over 0.2 Å. They end once the next is predicted to change the energy by under 0.02 eV, or 0.06 after the last that is allowed, and that change is added. A saddle whose first forces reach 0.15 eV/Å (rms) is also tested by a step off it, if any step is left.", "The remaining notes are on the crystal's structure and ground state.", "r²SCAN puts the magnetic metals Cr, Fe and Co too low in energy beside many of their compounds, so one that has been made can seem unstable, most of all where that element is among its competing phases."], "caution": "Some of these results are doubtful; see the notes after them.", "structure": {"cell": {"a": 5.017, "c": 7.622}, "sites": [["Mg", "1a", 0, 0, 0], ["Co", "6i", 0.5, 0, 0.2502], ["Ge", "2c", "1/3", "2/3", 0], ["Ge", "2d", "1/3", "2/3", 0.5], ["Ge", "2e", 0, 0, 0.3373]], "relaxed_in": "r²SCAN", "starting_structure": "a measured one from the Crystallography Open Database"}, "values": {"barrier_eV": 1.45, "path_crosses_the_crystal": "in the ab plane", "hops_calculated_in_DFT": [{"between": "two Co sites", "length_Å": 2.51, "direction": "along a", "saddle_above_the_lowest_form_eV": 1.45}], "neighbours_of_the_moving_atom": {"at_the_limiting_saddle": "3 Ge at 2.25 to 2.34 Å, 3 Co at 2.56 to 2.86 Å and 1 Mg at 2.58 Å", "nearest_other_atom_there": "Ge at 2.84 Å", "nearest_Ge_there_had_they_not_moved": "1.88 to 2.35 Å", "nearest_Ge_when_it_is_on_its_lattice_site": "6 at 2.39 to 2.59 Å"}, "size_correction_in_the_barrier_eV": 0.06, "by_the_learned_potential_alone": {"barrier_eV": 1.29, "energies_along_the_limiting_hop_without_size_correction_eV": [0.0, 0.28, 0.89, 1.22, 0.79, 0.17, 0.0], "limiting_hop_bows_by_Å": 0.4}}, "ground_state": {"method": "r²SCAN", "program": "dft", "energy_above_hull_meV_per_atom": 50, "magnetic_order": "none"}, "notes_on_the_results": {"notes": ["In PET-MAD the perfect supercell is slightly unstable: relaxed from small random shifts, its atoms end up to 0.15 Å from their sites, and its energy falls by 3.5 meV per atom, or 0.27 eV in all. The hops are those of the distorted supercell, with one of each kind standing for the rest.", "On the potential's vacancy and saddle, r²SCAN found forces of 0.08 eV/Å (rms). Relaxing them in r²SCAN moved atoms by up to 0.09 Å. That took 1 step for the vacancy and 1 step for the saddle.", "Of 6 candidate hops, the potential has a finished band for 4. With no correction for the cell's size, it has the limiting hop's top at 1.22 eV. The lowest hops that this calculation left to the potential are one of 3.81 Å along c, with its top at 2.84 eV; one of 4.56 Å along ⟨101⟩, at 4.05 eV by a path that bows 2.3 Å; another of 3.81 Å along c, at 4.07 eV. Those with no finished band include one of 5.02 Å along a, whose roughly relaxed middle lies at 2.46 eV.", "No barrier is given for all three directions, since the lowest path that was found between Co's own sites needs a hop of 4.56 Å, while Ge's lie 2.39 Å from them, so that a cycle of jumps through those, which isn't tried, may be lower.", "In the supercell the potential has 1.22 eV for the saddle that limits its own easiest path, and on the same structures, with no atom moved, a second potential, PET-OMat, has 1.13 eV."]}, "run_times": {"this_property": ["The learned potential PET-MAD, relaxations and nudged elastic bands for a vacancy's hops, then single points of the smaller cell in PET-OMat (77 atoms, at least 4 paths, minima and saddles relaxed again with 311 atoms): 23 min on 16 vCPUs (Intel Xeon).", "The learned potential PET-MAD, finite-difference Hessian to precondition DFT's steps, 2 runs (77 atoms): 77 to 79 s each on 4 vCPUs (AMD EPYC).", "r²SCAN single point, 4 runs (77 atoms, 75 k-points): 2.1 to 4.0 min each on 16 vCPUs, summing to 12 min.", "Together these used 9.5 vCPU-hours."]}}